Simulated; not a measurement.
{"formula": "Ag2MnSnSe4", "space_group": "Pmn2_1", "property": "lattice thermal conductivity", "of": {"temperature_K": 300}, "method": {"name": "the phonons' Boltzmann equation with three-phonon, four-phonon and isotope scattering but none by spins, and wave-like tunnelling between branches, on forces from r²SCAN+rVV10", "program": "The DFT code, phono3py 4.13 and FourPhonon 1.3, with our own scripts for the force constants", "known_error": "In our test of r²SCAN near 300 K on 7 crystals with such strongly damped phonons, it was typically a factor of 1.4 from the measured value, and mostly too low. None of those was a metal or a magnet, or held hydrogen."}, "notes": ["The crystal is taken as perfectly ordered, and any mixing of its elements on one kind of site, as in a solid solution, would usually lower the conductivity, and greatly if their masses differ widely.", "The conductivity is a mean over directions, for the perfect lattice as it is at 0 K, whether or not that survives to this temperature.", "The strongest bonds set the cubic forces' share, which says little of a loosely held atom.", "The carriers' medians are weighted by the heat that each mode carries, and that of the free path needn't be the product of the other two. These medians follow whichever modes still carry the heat, so more scattering can raise them.", "Branches are counted from the lowest at each wavevector.", "The phonons' mesh has 441 wavevectors, and a listed mode's share of the heat is that of all its equivalent wavevectors together. The modes nearest Γ also stand for the longer waves that the mesh misses, so their shares, and those of the lowest frequencies, depend on the mesh. The four-phonon rates are sampled at random, so the lifetime and share of a mode that is scattered mostly that way can be far off.", "Tunnelling between branches is in the conductivity, and is left out of the shares of the heat and of the medians.", "An element's sites are numbered in the order in which the structure lists them.", "The heat capacity and the diffusivity too are the vibrations' alone.", "Wavevectors q are in the reciprocal axes of the conventional cell.", "The values leave out spin–orbit coupling.", "The remaining notes are on the crystal's structure and ground state.", "Another structure of this formula, one from our own calculations in space group I-4, lies 7 meV per atom below the crystal.", "Without a U, the gap in r²SCAN+rVV10 of a compound with moments on an open d shell can be several times too narrow.", "r²SCAN+rVV10 can choose the wrong magnetic order, or give one to a crystal that really has none."], "caution": "Some of these results are doubtful; see the notes after them.", "structure": {"cell": {"a": 8.223, "b": 7.402, "c": 6.976}, "sites": [["Ag", "4b", 0.2549, 0.1804, 0], ["Mn", "2a", 0, 0.6579, 0.026], ["Sn", "2a", 0, 0.3339, 0.5194], ["Se", "2a", 0, 0.3417, 0.1538], ["Se", "2a", 0, 0.6492, 0.663], ["Se", "4b", 0.2477, 0.8409, 0.1276]], "relaxed_in": "r²SCAN+rVV10", "starting_structure": "a calculated one from the Materials Project"}, "values": {"conductivity_W_per_m_K": 0.5, "conductivity_by_axis_W_per_m_K": {"a": 0.62, "b": 0.39, "c": 0.5}, "isotopically_pure_conductivity_W_per_m_K": 0.5, "conductivity_in_100_nm_grains_W_per_m_K": 0.44, "conductivity_by_axis_within_one_100_nm_grain_W_per_m_K": {"a": 0.54, "b": 0.33, "c": 0.44}, "frequency_below_which_heat_is_carried_in_100_nm_grains_cm-1": {"50%": 34, "90%": 88}, "percent_of_heat_by_the_lowest_three_branches_in_100_nm_grains": 37, "lattice_thermal_diffusivity_mm2_per_s": 0.34, "isochoric_heat_capacity_MJ_per_m3_K": 1.5, "heat_carriers": {"median_free_path_nm": 5.3, "median_speed_km_per_s": 1.2, "median_lifetime_ps": 4.4, "percent_of_heat_capacity_that_carries_half_the_heat": 1.0}, "frequency_below_which_heat_is_carried_cm-1": {"50%": 24, "90%": 84}, "percent_of_heat_by_frequency_cm-1": {"0 to 20": 43, "20 to 40": 20, "40 to 60": 15, "60 to 80": 9, "80 to 100": 7, "100 to 120": 3, "over 120": 3}, "percent_of_heat_by_branch": {"1": 21, "2": 21, "3": 3, "4": 8, "5": 2, "6": 1, "7 to 48": 43}, "modes_that_carry_the_most_heat": [{"branch": 4, "at": "q = (0, 1/7, 0)", "equivalent_wavevectors": 2, "frequency_cm-1": 22, "speed_km_per_s": 3.2, "lifetime_ps": 16, "percent_of_heat": 4.0}, {"branch": 2, "at": "q = (0, 1/7, 1/9)", "equivalent_wavevectors": 4, "frequency_cm-1": 13, "speed_km_per_s": 1.5, "lifetime_ps": 38, "percent_of_heat": 3.3}, {"branch": 1, "at": "q = (1/7, 0, 0)", "equivalent_wavevectors": 2, "frequency_cm-1": 7, "speed_km_per_s": 1.2, "lifetime_ps": 98, "percent_of_heat": 3.0}, {"branch": 2, "at": "q = (1/7, 0, 0)", "equivalent_wavevectors": 2, "frequency_cm-1": 8, "speed_km_per_s": 1.4, "lifetime_ps": 74, "percent_of_heat": 3.0}, {"branch": 1, "at": "q = (1/7, 0, 1/9)", "equivalent_wavevectors": 4, "frequency_cm-1": 10, "speed_km_per_s": 1.3, "lifetime_ps": 43, "percent_of_heat": 2.8}, {"branch": 1, "at": "q = (0, 0, 1/9)", "equivalent_wavevectors": 2, "frequency_cm-1": 6, "speed_km_per_s": 1.1, "lifetime_ps": 110, "percent_of_heat": 2.6}, {"branch": 1, "at": "q = (1/7, 1/7, 0)", "equivalent_wavevectors": 4, "frequency_cm-1": 11, "speed_km_per_s": 1.2, "lifetime_ps": 35, "percent_of_heat": 2.2}, {"branch": 4, "at": "q = (0, 0, 1/9)", "equivalent_wavevectors": 2, "frequency_cm-1": 20, "speed_km_per_s": 3.4, "lifetime_ps": 9.3, "percent_of_heat": 2.1}], "heat_capacity_weighted_anharmonic_linewidth_percent_of_frequency": 7.2, "cubic_forces_at_classical_thermal_displacements_percent_of_harmonic": 24, "four_phonon_percent_of_heat_carrying_phonons_scattering": 33, "tunnelling_percent_of_conductivity": 27}, "ground_state": {"method": "r²SCAN+rVV10", "program": "dft", "energy_above_hull_meV_per_atom": 22, "magnetic_order": "antiferromagnetic"}, "notes_on_the_results": {"notes": ["The force constants were fitted to the forces in 46 randomly displaced supercells, without the long-range forces of Born charges, which couldn't be calculated.", "The forces are those of the antiferromagnetic state that was calculated, at 0 K. Its spins then have less symmetry than the crystal, so the fit averages the force constants over their domains, and misses the harmonic forces by 0.9%. Heat that the spins carry is left out, and so is their scattering of phonons. That scattering would lower the lattice's part, above all where the spins are disordered. In our test at 300 K, MnF₂, MnO and MnTe, and NiO and Fe₂O₃ with a U, came out at 0.7 to 1.4 times their measured conductivities, but Cr₂O₃ at 3.4 times.", "The conductivity would be 44% higher without four-phonon scattering, and 1% lower in the relaxation-time approximation.", "Our own correction for the longest sound waves, which phono3py's mesh samples poorly, gives 11% of the conductivity.", "The grains' walls are taken to scatter every phonon. The conductivity in grains includes 0.14 W/(m K) of tunnelling, which was calculated again with the walls' scattering added to the modes' widths. The values by axis within one grain include tunnelling.", "Tunnelling isn't calculated again for the mean values without four-phonon scattering and with one isotope of each element, but is held at 0.14 W/(m K).", "By the fitted force constants, the lowest optical mode at Γ is 19 cm⁻¹, moving the atoms mostly along a, with 68% of its kinetic energy on Ag and 32% on Se (16% on Se1 and 16% on Se2); and the lowest mode of the waves that double the cell, at q = (0, 0, 1/2), is 18 cm⁻¹, moving the atoms mostly along a, with 59% of its kinetic energy on Ag and 35% on Se (15% on Se1 and 13% on Se2). Under 40 cm⁻¹ the fit can be off by tens of cm⁻¹, and can hide a weak instability. A mode can be low because its atoms are heavy, so these shares needn't show which atom is held most loosely.", "At 300 K its phonons are strongly damped. Heat then also shifts their frequencies, which is left out, and can change the value by a third or more.", "A separate calculation of its harmonic spectrum, by frozen waves, found no imaginary mode at its own wavevectors."]}, "run_times": {"this_property": ["Drawing of randomly displaced supercells: 2 s on 4 vCPUs (AMD EPYC).", "r²SCAN+rVV10 single point, 50 runs (spin-polarised): from 37 s (96 atoms, 4 k-points) to 9.3 min (160 atoms, 2×2×2 k-mesh) on 16 vCPUs, summing to 2.0 h.", "PBEsol+U single point, 3 runs (32 atoms, spin-polarised): from 9 s (16 k-points) to 64 s (120 k-points) on 16 vCPUs, summing to 91 s.", "PBEsol+U search for the lowest filling of the orbitals (32 atoms, 4 k-points, spin-polarised, light settings): 2.0 min on 4 vCPUs (Intel Xeon).", "PBEsol+U relaxation, 2 runs (32 atoms, spin-polarised): 81 s (32 k-points, 6 steps) and 1.7 min (54 k-points, 2 steps) on 16 vCPUs (Intel Xeon).", "PBEsol+U single point with band energies, 3 runs (32 atoms, 120 k-points, spin-polarised): from 2.2 min (bands at 5 k-points) to 5.7 min (bands at 104 k-points) on 16 vCPUs (Intel Xeon), summing to 10 min.", "phono3py and FourPhonon, phonon Boltzmann transport with three-phonon scattering and randomly sampled four-phonon processes, after a fit of force constants to given forces (16 atoms, 441 three-phonon q-points): 3.4 min on 16 vCPUs (AMD EPYC).", "Together these used 37 vCPU-hours."]}}